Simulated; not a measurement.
{"formula": "Pd8Al2Sb", "space_group": "Imm2", "property": "relaxed structure and formation energy", "method": {"name": "r²SCAN", "program": "dft", "known_error": "On alloys and other crystals with few anions or none in our tests, it missed measured formation enthalpies by 0.05 eV per atom and volumes by 1.5% on average. Its competing phases and elements may have used any of our builds. Put on one zero, their energies agreed within 0.13 meV per atom in nine of ten, but about one magnetic run in fifty ended in another state."}, "notes": ["A learned potential took the relaxation's first steps, and DFT finished it. No distortion of lower symmetry was looked for, except any that an order of spins or orbitals brings, so the crystal may be unstable against one.", "The values with spin–orbit coupling rest on a further run, with no atom moved. All the others leave it out.", "The hull is built from a list of measured and predicted phases of these elements, in the same method. Most of those were relaxed by a learned potential and then loosely by DFT, which in a few left the potential's cell as it was.", "In our tests the cohesive energies of 22 transition metals missed by 0.4 eV per atom on average, and a compound carries its elements' errors in proportion.", "The states at the Fermi level are averaged over about 0.1 eV.", "A label such as Pd1 counts that element's sites, in the structure's order.", "The formation energy is relative to fcc Pd (ferromagnetic in r²SCAN, unlike the real metal; the moments lower that metal by about 10 meV per Pd atom), fcc Al and rhombohedral Sb."], "values": {"formation_energy_eV_per_atom": -0.552, "energy_above_hull_meV_per_atom": 68, "cohesive_energy_eV_per_atom": 4.42, "band_gap_eV": 0.0, "states_at_fermi_level_per_eV_per_atom": 0.41, "unenhanced_sommerfeld_coefficient_mJ_per_K2_per_mol_of_atoms": 0.97, "density_g_per_cm3": 9.97, "volume_Å3_per_atom": 15.55, "magnetic_order": "none", "formation_energy_with_spin_orbit_eV_per_atom": -0.547, "band_gap_with_spin_orbit_eV": 0.0, "states_at_fermi_level_with_spin_orbit_per_eV_per_atom": 0.42, "dimensions_of_bonding": 3, "is_polar": true, "nearest_neighbours_Å": {"Pd–Al": 2.49, "Pd–Sb": 2.59}, "neighbours": {"Pd1": "1 Sb at 2.59 Å, 6 Pd (2 at 2.78, 2 at 2.80 and 2 at 2.86 Å) and 4 Al at 3.02 Å", "Pd2": "2 Al at 2.49 Å (114° apart), 8 Pd (2 at 2.78, 2 at 2.83 and 4 at 2.96 Å) and 2 Sb at 2.83 Å [distorted cuboctahedron]", "Pd3": "1 Sb at 2.60 Å, 3 Al (2 at 2.67 and 1 at 2.76 Å) and 9 Pd at 2.76 to 3.04 Å", "Pd4": "3 Al (1 at 2.52 and 2 at 2.53 Å) and 7 Pd at 2.74 to 2.87 Å", "Pd5": "1 Al at 2.56 Å, 2 Sb at 2.70 Å and 8 Pd at 2.74 to 3.15 Å", "Al": "10 Pd at 2.49 to 3.02 Å", "Sb": "9 Pd at 2.59 to 2.83 Å"}, "lowest_mixture_of_other_formulas": [{"formula": "Pd13Al5", "space_group": "C2/m", "share_of_atoms": 0.468, "formation_energy_eV_per_atom": -0.714, "structure_is_by_analogy": true}, {"formula": "Pd20Sb7", "space_group": "R-3", "share_of_atoms": 0.351, "formation_energy_eV_per_atom": -0.439, "structure_is_from": "the Materials Project"}, {"formula": "Pd5Al2", "space_group": "Pnma", "share_of_atoms": 0.182, "formation_energy_eV_per_atom": -0.731, "structure_is_by_analogy": true}], "energy_above_that_mixture_meV_per_atom": 68}, "structure": {"cell": {"a": 4.279, "b": 12.867, "c": 6.214}, "sites": [["Pd", "2a", 0, 0, 0], ["Pd", "2b", 0, 0.5, 0.2155], ["Pd", "4d", 0, 0.1584, 0.6772], ["Pd", "4d", 0, 0.2084, 0.128], ["Pd", "4d", 0, 0.3774, 0.8379], ["Al", "4d", 0, 0.3378, 0.4334], ["Sb", "2a", 0, 0, 0.4165]], "relaxed_in": "r²SCAN", "before_relaxation": {"source": "a calculated one from the Alexandria database", "space_group": "Imm2", "cell": {"a": 4.328, "b": 13.057, "c": 6.214}, "sites": [["Pd", "2a", 0, 0, 0], ["Pd", "2b", 0, 0.5, 0.2181], ["Pd", "4d", 0, 0.1594, 0.6754], ["Pd", "4d", 0, 0.2079, 0.1289], ["Pd", "4d", 0, 0.3786, 0.8383], ["Al", "4d", 0, 0.3378, 0.4331], ["Sb", "2a", 0, 0, 0.4188]]}}, "notes_on_the_results": {"notes": ["Another structure of this formula, one from Alexandria in space group C2/m, lies 41 meV per atom below the crystal. That structure has a formation energy of −0.593 eV per atom and 15.3 Å³ per atom, and is listed with 11 atoms in its primitive cell. On its own mesh of k-points, that structure's gap is zero in r²SCAN.", "No lower state came from starting with parallel spins."]}, "run_times": {"relaxation_and_ground_state": ["The learned potential PET-MAD, first guess at the structure, which DFT may not use (11 atoms): 13 s on 4 vCPUs (AMD EPYC).", "r²SCAN single point, 5 runs (11 atoms): from 25 s (48 k-points, spin-polarised) to 79 s (540 k-points) on 4 vCPUs (Intel Xeon), summing to 4.0 min.", "r²SCAN relaxation (11 atoms, 240 k-points, 5 steps): 16 s on 16 vCPUs (AMD EPYC).", "r²SCAN single point with band energies (11 atoms, 243 k-points, bands at 220 k-points): 35 s on 16 vCPUs (Intel Xeon).", "r²SCAN single point with density of states (11 atoms, 135 k-points, 1,080-point k-mesh for the density of states): 28 s on 16 vCPUs (Intel Xeon).", "r²SCAN+SOC single point with density of states (11 atoms, 135 k-points, 1,080-point k-mesh for the density of states): 38 s on 16 vCPUs (AMD EPYC).", "Together these used 48 vCPU-minutes."]}}